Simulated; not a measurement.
{"formula": "C28H28MnN6O12", "space_group": "P-1", "property": "band gap", "method": {"name": "HSE06, without phonons or spin–orbit coupling", "program": "dft", "known_error": "In our tests on eight chalcogenides of divalent manganese, HSE06 missed the measured gap by 0.3 eV on average, and was about 1 eV too narrow in the one oxide."}, "notes": ["The least direct gap is taken within one spin.", "Excitations within a partly filled d shell can absorb light far below this gap.", "Coordinates of k are in the reciprocal axes of the conventional cell.", "The remaining notes are on the crystal's structure and ground state.", "r²SCAN+rVV10 can choose the wrong magnetic order, or give one to a crystal that really has none."], "caution": "The crystal's structure or ground state is in some doubt; see the notes after the results.", "structure": {"cell": {"a": 8.406, "b": 8.74, "c": 10.594, "alpha": 95.56, "beta": 100.39, "gamma": 113.05}, "sites": [["N", "2i", 0.0337, 0.2545, 0.5895], ["N", "2i", 0.1385, 0.7367, 0.5879], ["N", "2i", 0.2273, 0.9715, 0.1214], ["H", "2i", 0.0234, 0.4048, 0.8398], ["H", "2i", 0.0443, 0.1512, 0.4021], ["H", "2i", 0.143, 0.2457, 0.6499], ["H", "2i", 0.1921, 0.7479, 0.6879], ["H", "2i", 0.1822, 0.4542, 0.1503], ["H", "2i", 0.2343, 0.238, 0.8927], ["H", "2i", 0.2454, 0.101, 0.3009], ["H", "2i", 0.301, 0.3048, 0.0426], ["H", "2i", 0.3788, 0.5794, 0.5686], ["H", "2i", 0.3781, 0.4473, 0.3476], ["H", "2i", 0.4205, 0.653, 0.8448], ["H", "2i", 0.4408, 0.4825, 0.8154], ["H", "2i", 0.4683, 0.7576, 0.0561], ["H", "2i", 0.4843, 0.0355, 0.419], ["Mn", "1a", 0, 0, 0], ["C", "2i", 0.0128, 0.7858, 0.5401], ["C", "2i", 0.0647, 0.6635, 0.3707], ["C", "2i", 0.0633, 0.591, 0.2477], ["C", "2i", 0.1765, 0.659, 0.4847], ["C", "2i", 0.1787, 0.5136, 0.2437], ["C", "2i", 0.215, 0.8346, 0.9083], ["C", "2i", 0.2915, 0.8801, 0.0538], ["C", "2i", 0.2912, 0.5097, 0.3575], ["C", "2i", 0.2931, 0.5829, 0.4803], ["C", "2i", 0.2977, 0.0252, 0.2493], ["C", "2i", 0.3669, 0.1629, 0.6815], ["C", "2i", 0.4228, 0.8343, 0.1134], ["C", "2i", 0.4316, 0.9873, 0.3156], ["C", "2i", 0.4935, 0.8871, 0.2475], ["O", "2i", 0.0949, 0.8805, 0.8623], ["O", "2i", 0.1911, 0.2484, 0.9719], ["O", "2i", 0.2777, 0.757, 0.8402], ["O", "2i", 0.3105, 0.1156, 0.562], ["O", "2i", 0.3147, 0.2535, 0.7522], ["O", "2i", 0.5069, 0.6052, 0.8385]], "relaxed_in": "r²SCAN+rVV10", "starting_structure": "a measured one from the Crystallography Open Database"}, "values": {"band_gap_eV": 2.91, "gap_type": "between opposite spins", "valence_top_at": "zone-boundary point k = (0.5, −0.5, 0)", "conduction_bottom_at": "zone-boundary point k = (0, 0, 0.5)", "least_direct_gap_eV": 2.95, "least_direct_gap_at": "zone-boundary point k = (−0.5, 0.5, 0.5)"}, "ground_state": {"method": "r²SCAN+rVV10", "program": "dft", "energy_above_hull_meV_per_atom": 161, "band_gap_eV": 1.22, "magnetic_order": "ferromagnetic", "kind_of_order_is_decided_in_this_method": false}, "notes_on_the_results": {"notes": ["The valence top is in the majority spin, and the conduction bottom in the other.", "The remaining notes are on the crystal's structure and ground state.", "Its volume ends 7% smaller than in the measured structure from which it began. The calculation leaves out thermal and zero-point expansion.", "The magnetic order is undecided, since the lowest states are too close to rank with confidence. The spins lie 8.4 Å or more apart and hardly couple, so they would be paramagnetic at all but the lowest temperatures."]}, "run_times": {"this_property": ["HSE06 single point with band energies (75 atoms, 18 k-points, bands at 6 k-points, spin-polarised): 2.5 min on 32 vCPUs (Intel Xeon)."]}}